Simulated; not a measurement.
{"formula": "Li4Y3USe8", "space_group": "R-3m", "property": "effective masses", "method": {"name": "r²SCAN without spin–orbit coupling or phonons, as the bare bands' conductivity masses, averaged over each edge's carriers at 300 K", "program": "The DFT code and BoltzTraP2 26.3.1", "known_error": "We have no test on magnets or on bands as narrow as its holes', whose masses depend strongly on the functional, and whose real carriers often hop as small polarons."}, "notes": ["A carrier's mass is the harmonic mean over directions.", "The distance to the next band is the least at one k-point, among the states within 0.1 eV of the edge.", "The masses are averaged over magnetic domains.", "The moments are held in their order, which a real crystal may have lost at 300 K. Another order, even of nearly the same energy, can halve or double a heavy mass.", "The calculated cell is nearly 8 copies of a smaller one. That folds the bands, so the next band can be the same one, brought from another wavevector.", "In reality an actinide's 5f bands are much changed by spin–orbit coupling and by correlation, which are left out, so the figures for any edge that is made of them are only a rough guide.", "The remaining notes are on the crystal's structure and ground state.", "A partly filled 5f shell has several states in r²SCAN, and a calculation can end in one that is up to 0.1 eV per atom above the lowest, with another gap and another ranking of the magnetic orders.", "The ground state's moments on uranium are the spins alone, without the orbital moments that spin–orbit coupling brings. The real moments on uranium, and their order, may be quite different, or they may vanish.", "r²SCAN puts the filled 5f levels of uranium too high and the empty ones too low, so the real gap may be much wider than r²SCAN's.", "The ground state's band edges weren't searched for again with spin–orbit coupling, so its gap with that may be too wide. The ground state's two gaps alone don't show whether spin–orbit coupling has inverted the bands.", "r²SCAN can choose the wrong magnetic order, or give one to a crystal that really has none."], "caution": "Some of these results are doubtful; see the notes after them.", "values": {"electron_mass_mₑ": 0.51, "electron_masses_by_direction_mₑ": {"in the ab plane": 0.46, "along c": 0.62}, "electron_density_of_states_mass_mₑ": 0.91, "effective_density_of_conduction_states_at_300_K_per_cm3": 2.2e+19, "distance_to_the_next_conduction_band_of_its_spin_eV": 0.0, "hole_mass_mₑ": 20, "hole_masses_by_direction_mₑ": {"in the ab plane": 16, "along c": 44}, "hole_density_of_states_mass_mₑ": 11, "effective_density_of_valence_states_at_300_K_per_cm3": 8.7e+20, "distance_to_the_next_valence_band_of_its_spin_eV": 0.0}, "structure": {"cell": {"a": 8.192, "c": 19.524}, "sites": [["Li", "3a", 0, 0, 0], ["Li", "9e", 0.5, 0, 0], ["Y", "9d", 0.5, 0, 0.5], ["U", "3b", 0, 0, 0.5], ["Se", "6c", 0, 0, 0.2504], ["Se", "18h", 0.1633, 0.8367, 0.082]], "relaxed_in": "r²SCAN", "starting_structure": "a calculated one from the Alexandria database"}, "ground_state": {"method": "r²SCAN", "program": "dft", "energy_above_hull_meV_per_atom": 12, "magnetic_order": "antiferromagnetic"}, "notes_on_the_results": {"notes": ["Two bands of one spin meet at the conduction bottom, to within 5 meV.", "The gap of these bands, 0.22 eV, is well under HSE06's, 1.01, so their edges may be other states than the real ones, or have other shapes."]}, "run_times": {"this_property": ["r²SCAN single point with band energies, 6 runs (32 atoms, 392 k-points, spin-polarised): from 14 min (bands at 126 k-points) to 25 min (bands at 320 k-points) on 32 vCPUs (Intel Xeon), summing to 1.7 h.", "BoltzTraP2, band interpolation and Boltzmann transport (32 atoms, 14 bands, 554 irreducible k-points): 18 s on 4 vCPUs (AMD EPYC).", "Together these used 54 vCPU-hours."]}}